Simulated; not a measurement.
{"formula": "Cu3Ge", "space_group": "Pmmn", "property": "dilute substitutional solute", "of": {"solute": "As"}, "method": {"name": "r²SCAN supercell, relaxed in a fixed cell and corrected for its strain", "program": "dft", "known_error": "In pure non-magnetic metals, plain r²SCAN missed 22 measured heats of solution by 0.13 eV on average and up to 0.5, 32 changes of volume by 0.6 Å³ and up to 3.8, with transition metals' the worst, and 18 bindings with a vacancy by 0.07 eV and up to 0.2, and all three heats at saturation were 0.3 to 0.7 eV too high; no compound was checked."}, "notes": ["One atom of As took the place of one of Ge or Cu in a supercell of 64 atoms that repeats every 9.9 Å, and the atoms were relaxed in the fixed cell. Each of three unlike sites was calculated.", "No site between the atoms was calculated. Each relaxation kept its starting symmetry, so a lower form with less would have been missed. Zero-point motion and the entropy of vibrations are left out.", "An element's sites are numbered in the order in which the structure lists them."], "structure": {"origin_choice": 2, "cell": {"a": 4.173, "b": 5.237, "c": 4.527}, "sites": [["Cu", "2a", 0.25, 0.25, 0.1648], ["Cu", "4e", 0.25, 0.0014, 0.6638], ["Ge", "2b", 0.25, 0.75, 0.1755]], "relaxed_in": "r²SCAN", "starting_structure": "a calculated one from the Materials Project"}, "values": {"replaces": "Ge", "heat_of_solution_from_its_element_eV": 0.18, "chemical_potential_of_the_replaced_atom_for_that_heat_from_its_element_eV": 0.0, "heat_of_solution_at_saturation_eV": 0.31, "change_of_volume_Å3_per_solute_atom": 1.8}, "ground_state": {"method": "r²SCAN", "program": "dft", "energy_above_hull_meV_per_atom": 15, "magnetic_order": "none"}, "notes_on_the_results": {"notes": ["Its heat of solution on Ge is 0.18 eV, counted from black As (space group Cmce, not its usual form). That is for the growth of the host that favours the solute most, with a chemical potential, counted from the element at 0 K, of 0.00 eV for Ge, in equilibrium with elemental Cu. It would be 1.52 eV on Cu2 and 1.55 eV on Cu1, in the growth that favours each. At saturation the heat on Ge is 0.31 eV, with chemical potentials, counted from the elements at 0 K, of −0.13 eV for As and 0.00 eV for Ge, in equilibrium with elemental Cu and solid CuGe₂As₃ from Alexandria. The higher that is, the less dissolves.", "Relaxing moves the nearest atoms: 12 Cu by 0.02 Å outwards on average. By the cell's stress and the host's bulk modulus, each atom of As would swell the crystal by 1.8 Å³, or 15% of a mean atom's volume. No moment was put on the solute."]}, "run_times": {"this_property": ["Choice of a supercell: 2 s on 16 vCPUs (Intel Xeon).", "r²SCAN single point, 9 runs: from 9 s (8 atoms, 1,728 k-points) to 4.6 min (64 atoms, 6×6×6 k-mesh) on 16 vCPUs (AMD EPYC), summing to 19 min.", "r²SCAN relaxation in a fixed cell, 6 runs (64 atoms, 3×3×3 k-mesh): from 46 s (4 steps) to 91 s (5 steps) on 16 vCPUs (AMD EPYC), summing to 7.0 min.", "Together these used 6.9 vCPU-hours.", "Its runs, timed or not, include those on the perfect crystal, but not any shared ones behind its elements' energies and its competing phases."]}}